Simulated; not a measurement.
{"title": "On bare MgO(100), one Mg atom takes 2 hfac", "sort": "removal by an acid", "process": "A model of a step in thermal atomic layer etching. Materials and reagents are varied systematically, so this pair needn't be a known or workable etch.", "surface": "bare MgO(100). The reacting atom is one of the top Mg atoms, chosen for its low coordination. It starts with 5 O as neighbours.", "notation": "Each energy is that of its equation's right side less the left, so it's negative where energy is released. What isn't in square brackets is a gas. hfac is hexafluoroacetylacetonate.", "series": [{"series": "On oxides, a metal atom takes 2 hfac", "what_changes": "the surface", "here": "bare MgO(100)"}, {"series": "On the (100) face of a rock-salt oxide, a metal atom takes 2 hfac", "what_changes": "the compound", "here": "MgO"}, {"series": "On bare MgO(100), one Mg atom takes 2 of an anionic ligand", "what_changes": "the ligand", "here": "hfac"}, {"series": "On bare MgO(100), one Mg atom takes one hfac after another", "what_changes": "their number", "here": 2}, {"series": "On oxides, a metal atom takes as many hfac as its valence", "what_changes": "the surface", "here": "bare MgO(100)"}], "method": {"slab": "The slab was cut from the bulk crystal, with 3 planes, of which the lowest is held. Its back is bare and relaxed. For this record DFT relaxed all but the 32 held atoms of the slab's 96 (Mg₄₈O₄₈), in a periodic cell of 11.87 by 11.87 Å at 90° (1.41 nm²) that is 25 Å high.", "dft": "Plane-wave PAW DFT in our DFT code, with a cutoff of 570 eV (around which the plane waves fade out), the Γ point alone, Gaussian smearing of 0.02 eV and a dipole correction. Each gas is one molecule in a box, at the same cutoff. Structures were converged on r²SCAN+rVV10's own forces, to 0.03 eV/Å unless a doubt says otherwise, by our optimiser, in which a learned potential only chooses the next point. Each energy is then a single point with a search for lower electronic states, magnetic ones included. The values in HSE06-D3(BJ), rev-vdW-DF2, RPBE and ωB97M-V are such single points on r²SCAN+rVV10's structures, and not those methods' own minima or saddles. RPBE has no dispersion term, so can put a state that dispersion binds, as it does a large adsorbed molecule, far too high.", "search": "Each changed surface was searched with the potential PET-MAD-S 1.6, learned from r²SCAN without spin, with D3(BJ) added, in 432 to 528 relaxations from random starts, short hot dynamics, ligands placed anew, hops of anions and hops of protons. Only forms in which every ligand is whole and bonded to the reacting atom, and no other metal atom has moved by over 1.6 Å, were counted. Those counts include a deeper search, from new starts and with more moves of anions, for the surface with 1 hfac on its Mg atom and 1 H on its O atoms, the surface with 2 hfac on its Mg atom and 2 H on its O atoms and the surface without its Mg atom and with 2 H in its place. The vacancy was also searched without the limit on moves, which gained 0.1 eV at most. Molecules' shapes and spins were searched with the learned potential OrbMol-v2. DFT relaxed the lowest one or few of each, and its own lowest is given. A lower form may exist.", "crystal": "The bulk crystal is MgO in the space group Fm-3m, relaxed in r²SCAN+rVV10, with a 8×8×8 mesh of k-points."}, "known_errors": ["This sort missed our check against whether acetylacetone etches oxide powders continuously, a little or not at all, which tests only an order. Over 9 cases, the energy of an atom's whole removal from one flat face in r²SCAN+rVV10 put 7 of 20 like pairs (35%) in the measured order, where the mark was 75% and chance gives 50%. So these energies alone don't tell which oxides an acid etches. No other acid was tested. Split afterwards, 4 of 6 pairs of one valence were right, but only 3 of the other 14. The likely reason is that these energies lack the entropy of the gas that is used up, and so favour a metal that takes more ligands.", "A search with twice the effort and another seed led DFT to a form of one of the changed surfaces over 0.1 eV lower in 11 of 46 repeated cases (by up to 1.33 eV). Those repeats were made without any deeper search. On halides, slabs with 1.5 to 2.1 times the atoms changed 12 cases' energies by 0.076 eV on average (2.1% of their mean size), and by at most 0.22. VASP, on the same structures and where it found the same total moments, changed 26 cases' energies by 0.035 eV on average (1.3% of their mean size), and by at most 0.18. A finer k-mesh changed 24 cases' energies by 0.007 eV on average (0.2% of their mean size), and by at most 0.08.", "With two or more ligands on the atom, one search alone can miss a far lower form. ", "Molecules and crystals passed our check of the changes between like cases, against measured or tabulated enthalpies, which include the vibrations that these energies lack. r²SCAN+rVV10's mean errors, with their shares of the enthalpies' mean size, were 0.17 eV (5%) for 19 sublimations of halides, 0.10 eV (9%) for 13 gaseous dimers and adducts, 0.31 eV (33%) for 9 gas reactions that each exchange two to four F for Cl (half of it from InF₃ alone) and 0.33 eV (35%) for 4 reactions that form gaseous acetylacetonates. In the first two groups its values mostly lie above the enthalpies. On r²SCAN+rVV10's structures the four shares were 4, 8, 50 and 52% in HSE06-D3(BJ); 11, 10, 39 and 46% in rev-vdW-DF2; 43, 42, 41 and 53% in RPBE; 4, 5, 35 and 24% in ωB97M-V.", "Energies are electronic ones, extrapolated to no smearing, with no zero-point, thermal or entropy terms and no spin–orbit coupling. They hold for this slab and coverage, and the slab's size wasn't varied for this case.", "These are differences between minima. No barrier was calculated, nor any decomposition of the ligands, and each gas is the one written molecule, though some would condense or form larger ones."], "doubts": ["Some of these results are doubtful; see the notes after them."], "values": [{"quantity": "energy to take up the last ligand from its acid", "definition": "[the surface with 1 hfac on its Mg atom and 1 H on its O atoms] + Hhfac → [the surface with 2 hfac on its Mg atom and 2 H on its O atoms]", "eV": {"r²SCAN+rVV10": -1.35, "HSE06-D3(BJ)": -1.37, "rev-vdW-DF2": -1.17, "RPBE": -0.5, "ωB97M-V": -1.34}, "agreement": "The 4 methods with dispersion agree on the sign, and span 0.20 eV, or 15% of r²SCAN+rVV10's value. RPBE, without dispersion, has the same sign as r²SCAN+rVV10."}, {"quantity": "energy for the atom to leave with its ligands", "definition": "[the surface with 2 hfac on its Mg atom and 2 H on its O atoms] → [the surface without its Mg atom and with 2 H in its place] + Mg(hfac)₂", "eV": {"r²SCAN+rVV10": 3.14, "HSE06-D3(BJ)": 3.38, "rev-vdW-DF2": 2.51, "RPBE": 0.34, "ωB97M-V": 3.13}, "agreement": "The 4 methods with dispersion agree on the sign, and span 0.87 eV, or 28% of r²SCAN+rVV10's value. RPBE, without dispersion, has the same sign as r²SCAN+rVV10."}, {"quantity": "energy of the whole removal from this site", "definition": "[the starting surface] + 2 Hhfac → [the surface without its Mg atom and with 2 H in its place] + Mg(hfac)₂", "eV": {"r²SCAN+rVV10": -0.41, "HSE06-D3(BJ)": -0.1, "rev-vdW-DF2": -0.33, "RPBE": -0.34, "ωB97M-V": -0.38}, "agreement": "The 4 methods with dispersion agree on the sign, and span 0.31 eV, or 76% of r²SCAN+rVV10's value. RPBE, without dispersion, has the same sign as r²SCAN+rVV10."}, {"quantity": "energy of the whole removal from the bulk crystal", "definition": "[one Mg atom's share of the bulk crystal] + 2 Hhfac → Mg(hfac)₂ + H₂O", "eV": {"r²SCAN+rVV10": 0.04, "HSE06-D3(BJ)": 0.26, "rev-vdW-DF2": -0.07, "RPBE": -0.56, "ωB97M-V": 0.01}, "agreement": "The 4 methods with dispersion disagree on the sign, and span 0.33 eV. RPBE, without dispersion, has the opposite sign to r²SCAN+rVV10."}], "notes": ["In the search for the surface with 2 hfac on its Mg atom and 2 H on its O atoms, DFT met a form 0.27 eV lower in which a ligand was no longer bonded to the reacting atom. That form was passed over, so the state may be metastable."], "states": {"about": "All of these are r²SCAN+rVV10's, unless a key names another method. An atom's number is its place in the cell, and a bonded neighbour is any atom within about 1.3 times the sum of the covalent radii. A slab's gap and edges are those of the whole thin slab at its k-points, surface states and underside included, so they aren't the material's own. Where a molecule has no bound empty level, its LUMO is a state of its box. The dipole is the whole cell's, and is positive where its positive end is on top. Numbers differ from state to state. Positions are those of the reacting atom, its ligands and their bonded neighbours, or of the atoms around a vacancy, with the vacuum along +z.", "each": [{"state": "the starting surface", "formula": "Mg₄₈O₄₈", "bonded_neighbours_Å": {"Mg74": "O58 2.08, O90 2.10, O89 2.10, O85 2.10, O86 2.10"}, "bonds_that_tie_it_to_the_surface_Å": {"Mg74": [2.08, 2.1, 2.1, 2.1, 2.1]}, "bader_charges_e": {"Mg74": 1.74}, "gap_eV": {"r²SCAN+rVV10": 4.09, "HSE06-D3(BJ)": 4.89}, "band_edges_from_the_vacuum_eV": {"r²SCAN+rVV10": {"highest_filled": -5.45, "lowest_empty": -1.36}, "HSE06-D3(BJ)": {"highest_filled": -6.1, "lowest_empty": -1.22}}, "dipole_e_Å": 0.0, "positions_Å": "O58 5.91 2.96 8.12; Mg74 5.91 2.96 10.20; O85 4.43 1.48 10.24; O86 4.43 4.44 10.24; O89 7.40 1.48 10.24; O90 7.40 4.44 10.24"}, {"state": "the surface with 1 hfac on its Mg atom and 1 H on its O atoms", "formula": "Mg₄₈C₅H₂O₅₀F₆", "other_starts_relaxed_by_dft_lie_higher_by_eV": [0.17, 0.32], "bonded_neighbours_Å": {"Mg74": "O89 2.02, O90 2.10, O85 2.12, O58 2.17, O86 2.20, O109 2.25", "H111": "O86 0.98"}, "bonds_that_tie_it_to_the_surface_Å": {"Mg74": [2.02, 2.1, 2.12, 2.17, 2.2]}, "ligands'_bonds_to_metal_atoms_Å": ["hfac: O97–Mg71 2.24, O109–Mg74 2.25"], "rise_from_its_starting_place_Å": 0.11, "bader_charges_e": {"Mg74": 1.75, "O97": -1.25, "O109": -1.25, "sum over the ligands": -1.05}, "gap_eV": {"r²SCAN+rVV10": 2.65, "HSE06-D3(BJ)": 3.73}, "dipole_e_Å": -0.39}, {"state": "the surface with 2 hfac on its Mg atom and 2 H on its O atoms", "formula": "Mg₄₈C₁₀H₄O₅₂F₁₂", "other_starts_relaxed_by_dft_lie_higher_by_eV": [0.0, 0.03, 0.19, 0.2], "bonded_neighbours_Å": {"Mg74": "O85 1.99, O89 2.00, O110 2.08, O113 2.11, O98 2.15", "H97": "O86 0.97", "H112": "O90 0.97"}, "bonds_that_tie_it_to_the_surface_Å": {"Mg74": [1.99, 2.0]}, "ligands'_bonds_to_metal_atoms_Å": ["hfac: O98–Mg73 2.19, O98–Mg74 2.15, O110–Mg74 2.08", "hfac: O113–Mg74 2.11, O125–Mg75 2.13"], "rise_from_its_starting_place_Å": 1.04, "bader_charges_e": {"Mg74": 1.77, "O98": -1.29, "O110": -1.28, "O113": -1.3, "O125": -1.27, "sum over the ligands": -1.91}, "gap_eV": {"r²SCAN+rVV10": 2.26, "HSE06-D3(BJ)": 3.35}, "band_edges_from_the_vacuum_eV": {"r²SCAN+rVV10": {"highest_filled": -5.98, "lowest_empty": -3.72}, "HSE06-D3(BJ)": {"highest_filled": -6.69, "lowest_empty": -3.34}}, "dipole_e_Å": -0.4, "positions_Å": "Mg73 5.89 -0.14 10.20; Mg74 5.90 2.25 11.24; Mg75 5.92 6.07 10.32; O85 4.40 1.42 10.24; O86 4.32 4.56 10.29; O89 7.44 1.44 10.24; O90 7.50 4.54 10.43; H97 4.53 4.35 11.22; O98 6.00 0.40 12.32; C99 6.88 0.05 13.13; C100 6.97 -1.45 13.48; F101 6.78 -1.64 14.79; F102 6.05 -2.16 12.83; F103 8.18 -1.95 13.17; C104 7.83 0.88 13.75; C105 7.93 2.24 13.48; C106 9.04 3.05 14.17; F107 9.91 3.48 13.23; F108 9.72 2.36 15.08; F109 8.51 4.13 14.76; O110 7.25 2.92 12.67; H111 8.51 0.44 14.47; H112 7.38 4.40 11.38; O113 4.44 3.12 12.49; C114 4.37 3.45 13.71; C115 3.60 2.44 14.57; F116 4.34 1.33 14.74; F117 2.46 2.09 13.97; F118 3.29 2.91 15.79; C119 4.93 4.56 14.32; C120 5.65 5.53 13.61; C121 6.24 6.68 14.46; F122 5.30 7.63 14.64; F123 6.64 6.27 15.68; F124 7.29 7.24 13.85; O125 5.83 5.61 12.39; H126 4.82 4.67 15.39"}, {"state": "Hhfac", "formula": "C₅H₂O₂F₆", "bonded_neighbours_Å": {"H1": "O14 1.01"}, "bader_charges_e": {"H1": 0.65, "O14": -1.16}}, {"state": "the surface without its Mg atom and with 2 H in its place", "formula": "Mg₄₇H₂O₄₈", "other_starts_relaxed_by_dft_lie_higher_by_eV": [0.28], "bonded_neighbours_Å": {"H96": "O84 0.97", "H97": "O89 0.97", "O89": "H97 0.97, Mg78 2.12, Mg42 2.19, Mg74 2.20, Mg77 2.20", "O84": "H96 0.97, Mg69 2.12, Mg37 2.19, Mg70 2.20, Mg73 2.20", "O58": "Mg10 2.01, Mg42 2.04, Mg37 2.04, Mg38 2.06, Mg41 2.06", "O88": "Mg76 2.01, Mg73 2.05, Mg77 2.05, Mg41 2.10", "O85": "Mg71 2.01, Mg70 2.05, Mg74 2.05, Mg38 2.10"}, "gap_eV": {"r²SCAN+rVV10": 3.96, "HSE06-D3(BJ)": 4.78}, "dipole_e_Å": 0.04, "positions_Å": "O58 5.91 2.96 8.05; O84 4.41 1.46 10.28; O85 4.33 4.55 10.27; O88 7.50 1.37 10.27; O89 7.42 4.46 10.28; H96 5.07 2.12 10.54; H97 6.75 3.80 10.54"}, {"state": "Mg(hfac)₂", "formula": "MgC₁₀H₂O₄F₁₂", "bonded_neighbours_Å": {"Mg1": "O28 1.94, O2 1.94, O14 1.95, O16 1.95"}, "bader_charges_e": {"Mg1": 1.77, "O2": -1.28, "O14": -1.28, "O16": -1.28, "O28": -1.28}, "homo_lumo_gap_eV": {"r²SCAN+rVV10": 3.47, "HSE06-D3(BJ)": 4.3}, "positions_Å": "Mg1 8.59 10.40 11.05; O2 7.68 10.80 9.38; C3 8.23 11.17 8.31; C4 7.23 11.41 7.16; F5 6.54 10.30 6.91; F6 6.37 12.37 7.51; F7 7.84 11.79 6.03; C8 9.59 11.36 8.08; C9 10.53 11.15 9.08; C10 12.02 11.38 8.76; F11 12.52 12.32 9.58; F12 12.71 10.25 8.95; F13 12.23 11.78 7.50; O14 10.32 10.79 10.27; H15 9.92 11.68 7.10; O16 8.04 11.34 12.66; C17 7.68 10.81 13.74; C18 7.31 11.83 14.83; F19 8.35 12.62 15.10; F20 6.30 12.60 14.41; F21 6.93 11.25 15.98; C22 7.58 9.45 14.03; C23 7.90 8.48 13.08; C24 7.78 7.00 13.46; F25 8.98 6.40 13.35; F26 6.94 6.38 12.62; F27 7.34 6.81 14.71; O28 8.30 8.67 11.90; H29 7.25 9.14 15.01"}, {"state": "H₂O", "formula": "H₂O", "bonded_neighbours_Å": {"H1": "O2 0.96"}, "bader_charges_e": {"H1": 0.57, "O2": -1.14}}]}, "notes_on_the_results": {"doubts": ["In the surface with 2 hfac on its Mg atom and 2 H on its O atoms the ligands come within 2.9 Å of their periodic images, so its energy is that of a crowded layer."]}, "run_times": ["r²SCAN+rVV10 relaxation in our DFT code, with the learned potential PET-MAD choosing the steps, 14 runs (96 to 126 atoms): 30 to 300 s each on 16 vCPUs (AMD EPYC, Intel Xeon).", "r²SCAN+rVV10 single point in our DFT code, with a search for lower electronic states, 14 runs (96 to 126 atoms): 42 to 123 s each on 16 vCPUs (AMD EPYC, Intel Xeon).", "search for low forms with the learned potential PET-MAD and D3(BJ), 8 runs (97 to 126 atoms): 970 to 3,111 s each on 16 vCPUs (AMD EPYC, Intel Xeon).", "search for low forms with the learned potential PET-MAD and D3(BJ) (96 atoms): 1,757 s on 32 vCPUs (AMD EPYC).", "rev-vdW-DF2 single point in our DFT code, with a search for lower electronic states, 5 runs (96 to 126 atoms): 24 to 103 s each on 16 vCPUs (AMD EPYC, Intel Xeon).", "RPBE single point in our DFT code, with a search for lower electronic states, 5 runs (96 to 126 atoms): 19 to 43 s each on 16 vCPUs (AMD EPYC).", "HSE06-D3(BJ) single point in our DFT code, with a search for lower electronic states (96 atoms): 13 s on one H100.", "ωB97M-V single point in our DFT code, with a search for lower electronic states, 5 runs (96 to 126 atoms): 21 to 33 s each on one H200.", "HSE06-D3(BJ) single point in our DFT code, with a search for lower electronic states, 4 runs (97 to 126 atoms): 14 to 19 s each on one H200.", "search for a molecule's low forms with the learned potential OrbMol-v2, 3 runs (3 to 29 atoms): 8 to 211 s each on 8 vCPUs (AMD EPYC).", "r²SCAN+rVV10 relaxation of a molecule in our DFT code, with the learned potential OrbMol-v2 choosing the steps, 3 runs (3 to 29 atoms): 14 to 76 s each on 16 vCPUs (AMD EPYC, Intel Xeon).", "r²SCAN+rVV10 single point of a molecule in our DFT code, with a search for lower electronic states, 2 runs (15 to 29 atoms): 29 to 115 s each on 16 vCPUs (AMD EPYC, Intel Xeon).", "rev-vdW-DF2 single point of a molecule in our DFT code, with a search for lower electronic states, 2 runs (15 to 29 atoms): 20 to 107 s each on 16 vCPUs (AMD EPYC, Intel Xeon).", "RPBE single point of a molecule in our DFT code, with a search for lower electronic states, 2 runs (15 to 29 atoms): 13 to 24 s each on 16 vCPUs (AMD EPYC).", "HSE06-D3(BJ) single point of a molecule in our DFT code, with a search for lower electronic states, 2 runs (15 to 29 atoms): 15 to 19 s each on one H200.", "ωB97M-V single point of a molecule in our DFT code, with a search for lower electronic states, 2 runs (15 to 29 atoms): 22 to 32 s each on one H200.", "r²SCAN+rVV10 single point of a molecule in our DFT code, with a search for lower electronic states (3 atoms): 32 s on 8 vCPUs (AMD EPYC).", "rev-vdW-DF2 single point of a molecule in our DFT code, with a search for lower electronic states (3 atoms): 18 s on 8 vCPUs (AMD EPYC).", "RPBE single point of a molecule in our DFT code, with a search for lower electronic states (3 atoms): 11 s on 8 vCPUs (AMD EPYC).", "HSE06-D3(BJ) single point of a molecule in our DFT code, with a search for lower electronic states (3 atoms): 20 s on 8 vCPUs (AMD EPYC).", "ωB97M-V single point of a molecule in our DFT code, with a search for lower electronic states (3 atoms): 66 s on 8 vCPUs (AMD EPYC).", "r²SCAN+rVV10 single point of the bulk crystal in our DFT code, with a search for lower electronic states (2 atoms): 5 s on 16 vCPUs (AMD EPYC).", "rev-vdW-DF2 single point of the bulk crystal in our DFT code, with a search for lower electronic states (2 atoms): 4 s on 16 vCPUs (AMD EPYC).", "RPBE single point of the bulk crystal in our DFT code, with a search for lower electronic states (2 atoms): 4 s on 16 vCPUs (AMD EPYC).", "HSE06-D3(BJ) single point of the bulk crystal in our DFT code, with a search for lower electronic states (2 atoms): 14 s on one H200.", "ωB97M-V single point of the bulk crystal in our DFT code, with a search for lower electronic states (2 atoms): 16 s on one H100."]}